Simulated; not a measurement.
{"formula": "LaMgCuAg", "space_group": "F-43m", "property": "plasma frequency and Fermi velocity", "method": {"name": "r²SCAN", "program": "The DFT code and BoltzTraP2 26.3.1", "known_error": "In our tests on 28 metals, its plasma frequencies missed the measured ones by 13% in the median and were mostly too high, most of all in the magnets Fe and FeSn, at 1.7 and 2.6 times the measured."}, "notes": ["BoltzTraP2 interpolated the bands from 1330 irreducible k-points. The sums over the Fermi surface are at 300 K, without spin–orbit coupling. The plasma frequency is Drude's, unscreened. All electrons are taken to have one mean free path λ, which isn't calculated. Correlations that make electrons heavier are left out."], "structure": {"cell": {"a": 7.071}, "sites": [["La", "4a", 0, 0, 0], ["Mg", "4b", 0.5, 0.5, 0.5], ["Cu", "4c", 0.25, 0.25, 0.25], ["Ag", "4d", 0.75, 0.75, 0.75]], "relaxed_in": "r²SCAN", "starting_structure": "a calculated one from the Alexandria database"}, "values": {"plasma_frequency_eV": 4.89, "rms_fermi_velocity_1e5_m_per_s": 4.07, "resistivity_times_mean_free_path_1e-16_ohm_m2": 9.68}, "ground_state": {"method": "r²SCAN", "program": "dft", "energy_above_hull_meV_per_atom": 75, "magnetic_order": "none"}, "notes_on_the_results": {"notes": ["On their own k-mesh, these sums have 1.22 states per eV and atom at the Fermi level."]}, "run_times": {"this_property": ["r²SCAN single point with band energies, 8 runs (4 atoms, 8×8×8 k-mesh): from 7 s (bands at 45 k-points) to 22 s (bands at 320 k-points) on 4 vCPUs (AMD EPYC), summing to 2.1 min.", "r²SCAN single point with band energies (4 atoms, 8×8×8 k-mesh, bands at 1,330 k-points): 13 s on 16 vCPUs (AMD EPYC).", "BoltzTraP2, band interpolation and Boltzmann transport, 5 runs (4 atoms, 4 bands): from 8 s (84 irreducible k-points) to 38 s (1,330 irreducible k-points) on 4 vCPUs (AMD EPYC), summing to 75 s.", "Together these used 17 vCPU-minutes."]}}